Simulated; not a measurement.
{"formula": "ZnAs", "space_group": "Pbca", "property": "the gap's shift by zero-point motion and by warming, and its slope", "method": {"name": "the gap with temperature, starting from the crystal as relaxed in r²SCAN", "program": "VASP 6.6.1; our DFT code; the learned potential PET-OMAD; the learned potential PET-MAD", "settings": {"functional": "r2SCAN"}, "run_in": "r²SCAN", "by_quantity": ["band gap: r²SCAN's gap plus its shift to 300 K, by r²SCAN's harmonic phonons, and in part a learned potential's expansion of a structure that it relaxed and DFT didn't", "slope of the gap with temperature, zero-point shift of the gap: r²SCAN's harmonic phonons, and in part a learned potential's expansion of a structure that it relaxed and DFT didn't"], "in_general": "Second-order perturbation theory (Allen, Heine and Cardona, non-adiabatic) shifts the ground state's band edges by PBEsol's or r²SCAN's harmonic phonons, corrected for long polar waves. Thermal expansion comes from a learned potential, which relaxes the crystal itself, and its effect from the ground state's method. Anharmonicity, spin–orbit coupling and excitons are omitted. PBE's zero-point shifts mostly lie within 25% of measured ones (Miglio and others, 2020), and slopes are usually too gentle. A run that names no functional takes r²SCAN where the tool allows that for the crystal, and otherwise PBEsol. In our tests on 15 crystals, r²SCAN's zero-point shifts were 40% over measured ones at the median. PBEsol's shifts are ABINIT's or Quantum ESPRESSO 7.5's, with our own pseudopotentials. r²SCAN's are VASP's, from displaced supercells. Our scripts join the sums and work out α, the expansion, supercells' force constants and, outside ABINIT, the longest waves."}, "structure": {"cell": {"a": 5.676, "b": 7.24, "c": 7.563}, "sites": [["Zn", "8c", 0.0361, 0.1149, 0.1333], ["As", "8c", 0.1367, 0.5738, 0.8991]], "relaxed_in": "r²SCAN", "starting_structure": "a measured one from the Crystallography Open Database"}, "values": {"zero-point_shift_of_the_gap_with_r²SCAN's_phonons_in_meV": -37, "shift_of_the_gap_at_300_K_from_the_static_crystal's_with_r²SCAN's_phonons_in_meV": -104, "change_of_the_gap_with_temperature_near_300_K_with_r²SCAN's_phonons_in_meV/K": -0.28, "change_of_the_gap_with_temperature_near_300_K_at_a_fixed_lattice_with_r²SCAN's_phonons_in_meV/K": -0.264, "zero-point_shift_of_the_gap_at_a_fixed_lattice_with_r²SCAN's_phonons_in_meV": -33, "shift_of_the_gap_at_300_K_at_a_fixed_lattice_with_r²SCAN's_phonons_in_meV": -93, "band_gap_at_300_K_with_r²SCAN's_phonons_in_eV": 0.51, "Fröhlich_coupling_α_of_the_more_strongly_coupled_carrier_with_r²SCAN's_phonons": 0.3}, "notes_on_the_results": {"notes": ["The gap with temperature, by the non-adiabatic theory of Allen, Heine and Cardona in VASP, with r²SCAN's electrons and harmonic phonons in the ground state's own cell. Between the ground state's band edges this calculation has a gap of 0.61 eV.", "At a fixed lattice, zero-point motion moves the valence edge (at a point near k = (0.45, 0, 0)) by +10 meV and the conduction edge (at a point near k = (0.28, 0.24, 0.12)) by −23, and so the gap by −33. At 300 K these are +22, −71 and −93 meV.", "For comparison, the long-range field of polar phonons alone would bind a hole by 5 meV (α = 0.25, with ⟨√m⟩² = 0.3 electron masses), and an electron by 4 meV (α = 0.2, with ⟨√m⟩² = 0.19 electron masses). That is Fröhlich's αħω, with ε∞ = 16.5, ε₀ = 23.0 and a mean polar phonon of 21 meV. The Born charges and ε∞ are by perturbation theory in our DFT code, with r²SCAN.", "The phonons' mean energy is 19 meV. The atoms' root mean square displacements along one axis at 0 and 300 K are, in pm: Zn 4.9 and 11.2; As 4.1 and 8.7.", "The thermal expansion is by the quasi-harmonic approximation to first order, in the learned potential PET-OMAD, on a structure that the potential relaxed and DFT didn't. Put on the ground state's own cell, it changes the volume by +0.37% at 0 K and +0.73% at 300 K, by which temperature it has changed a by +1.48%, b by −0.49% and c by −0.25%. In r²SCAN that moves the gap by −4 and −11 meV, with a slope of −0.016 meV/K near 300 K. A second learned potential, PET-MAD, gives its own expansion, likewise of a structure that it relaxed, by which the gap in r²SCAN moves by −4 and −11 meV, with a slope of −0.034 meV/K. Such potentials' expansions are typically 10 to 20% off measurement, and they often err on which axis expands more.", "In all, the gap lies −37 meV from the static crystal's at 0 K, and −104 meV at 300 K. Near 300 K it changes by −0.280 meV/K: −0.264 by vibrations and −0.016 by expansion. With r²SCAN's static gap of 0.62 eV, that leaves 0.51 eV at 300 K.", "The phonons were calculated in one supercell, of 64 atoms and with one wave vector for its electrons, and interpolated to a mesh of 14×10×10, with a correction for longer polar waves. Halving that mesh moves the shifts at 0 and 300 K by 12 and 6 meV, and the slope by 0.02 meV/K. The valence edge's shift was taken 0.02 Å⁻¹ from it, at the nearest point that the sums' meshes hold, which makes it less sure. The conduction edge's shift was taken 0.08 Å⁻¹ from it, at the nearest point that the sums' meshes hold, which makes it less sure."], "on_the_method": {"caveats": ["A second learned potential, PET-MAD, gives its own expansion, likewise of a structure that it relaxed, by which the gap in r²SCAN moves by −4 and −11 meV, with a slope of −0.034 meV/K. Such potentials' expansions are typically 10 to 20% off measurement, and they often err on which axis expands more."]}}, "run_times": {"this_calculation": ["Our DFT code, r²SCAN single point, 8 runs (16 atoms): from 10 s (72 k-points) to 21 s (120 k-points) on 4 vCPUs (AMD EPYC), summing to 2.3 min.", "Our DFT code, r²SCAN DFPT permittivity and Born charges with their ground state (16 atoms, 72 k-points, 336-point k-mesh for the density and further k-points of its own for the field's response): 2.2 min on 16 vCPUs (Intel Xeon).", "The learned potential PET-OMAD, relaxation, and quasi-harmonic phonons in supercells (16-atom unit cell): 2.8 min on 4 vCPUs (AMD EPYC).", "Our DFT code, r²SCAN single point with band energies, 7 runs (16 atoms, 72 k-points, bands at 52 k-points): 14 to 25 s each on 16 vCPUs, summing to 2.2 min.", "Our DFT code, r²SCAN single point with band energies, 4 runs (16 atoms, 72 k-points): from 8 s (bands at 1 k-point) to 10 s (bands at 7 k-points) on 4 vCPUs (AMD EPYC), summing to 37 s.", "The learned potential PET-MAD, relaxation, and quasi-harmonic phonons in supercells (16-atom unit cell): 3.1 min on 4 vCPUs (AMD EPYC)."]}}